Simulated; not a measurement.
{"formula": "C4H5O2N3", "space_group": "P2_1", "property": "spin–orbit splittings at the band edges", "method": {"name": "r²SCAN with spin–orbit coupling", "program": "dft", "known_error": "In our tests on 11 semiconductors with no atom heavier than tellurium, r²SCAN's split-off energies were typically 5% under the measured ones (in Carrier and Wei, arXiv:cond-mat/0403409), while its gaps are usually too narrow, and its spin splittings have had only one test against measurement (Sakano et al., arXiv:1205.3005)."}, "notes": ["The bands, and so the gap, were made self-consistent with spin–orbit coupling, with no atom moved.", "Coordinates of k are in the reciprocal axes of the conventional cell.", "The remaining notes are on the crystal's structure and ground state.", "In a crystal of molecules, the gap in r²SCAN+rVV10 was typically 35 to 45% narrower than by G₀W₀ in our tests."], "caution": "The crystal's structure or ground state is in some doubt; see the notes after the results.", "structure": {"cell": {"a": 4.565, "b": 4.935, "c": 10.511, "beta": 90.55}, "sites": [["C", "2a", 0.0541, 0, 0.1235], ["C", "2a", 0.0562, 0.391, 0.6767], ["C", "2a", 0.1282, 0.5714, 0.7764], ["C", "2a", 0.3487, 0.7872, 0.775], ["H", "2a", 0.0767, 0.0819, 0.0292], ["H", "2a", 0.1336, 0.2077, 0.5084], ["H", "2a", 0.2794, 0.5582, 0.318], ["H", "2a", 0.3547, 0.48, 0.5468], ["H", "2a", 0.3842, 0.6712, 0.1203], ["O", "2a", 0.3858, 0.9211, 0.876], ["O", "2a", 0.4868, 0.8223, 0.6712], ["N", "2a", 0.1557, 0.7261, 0.2819], ["N", "2a", 0.1599, 0.3846, 0.5562], ["N", "2a", 0.2207, 0.7947, 0.1605]], "relaxed_in": "r²SCAN+rVV10", "starting_structure": "a measured one from the Crystallography Open Database"}, "values": {"r²SCAN_gap_without_the_coupling_eV": 3.84, "r²SCAN_gap_with_the_coupling_eV": 3.84, "valence_top_at": "zone-boundary point k = (0.5, 0, 0)", "conduction_bottom_at": "zone-boundary point k = (0.5, 0, −0.5)", "valence_spin_splitting_meV": 0, "valence_spin_splitting_coefficient_α_eV_Å": "under 0.05", "conduction_spin_splitting_meV": 0, "conduction_spin_splitting_coefficient_α_eV_Å": "under 0.05"}, "ground_state": {"method": "r²SCAN+rVV10", "program": "dft", "energy_above_hull_meV_per_atom": 168, "magnetic_order": "none"}, "notes_on_the_results": {"notes": ["Without the coupling, neither edge is a threefold level that lies clear of the other bands, so no split-off energy is given.", "Spins at the valence edge: the band's two branches lie within 1 meV of each other. Near the zone-boundary point k = (0.5, 0, 0) they have no splitting that is linear in k, or one with a coefficient under 0.05 eV Å.", "Spins at the conduction edge: the band's two branches lie within 1 meV of each other. Near the zone-boundary point k = (0.5, 0, −0.5) they have no splitting that is linear in k, or one with a coefficient under 0.05 eV Å.", "The remaining notes are on the crystal's structure and ground state.", "Its volume ends 8% smaller than in the measured structure from which it began. The calculation leaves out thermal and zero-point expansion.", "Learned potentials relaxed some other structures of this formula and put them higher, and DFT didn't calculate them, so one may still be lower."]}, "run_times": {"this_property": ["r²SCAN single point (28 atoms, 40 k-points): 12 s on 4 vCPUs (AMD EPYC).", "r²SCAN single point (28 atoms, 168 k-points): 10 s on 16 vCPUs (AMD EPYC).", "r²SCAN single point with band energies, 2 runs (28 atoms, 40 k-points): 9 s (bands at 45 k-points) and 14 s (bands at 103 k-points) on 16 vCPUs (AMD EPYC).", "r²SCAN+SOC single point with band energies (28 atoms, 40 k-points, with a search for the band edges over many further k-points): 38 s on 16 vCPUs (AMD EPYC).", "Together these used 20 vCPU-minutes."]}}